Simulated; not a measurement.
{"formula": "C6H7BrO4", "space_group": "P2_1", "property": "spin–orbit splittings at the band edges", "method": {"name": "r²SCAN with spin–orbit coupling", "program": "dft", "known_error": "In our tests on 11 semiconductors with no atom heavier than tellurium, r²SCAN's split-off energies were typically 5% under the measured ones (in Carrier and Wei, arXiv:cond-mat/0403409), while its gaps are usually too narrow, and its spin splittings have had only one test against measurement (Sakano et al., arXiv:1205.3005)."}, "notes": ["The bands, and so the gap, were made self-consistent with spin–orbit coupling, with no atom moved.", "Coordinates of k are in the reciprocal axes of the conventional cell.", "The remaining notes are on the crystal's structure and ground state.", "In a crystal of molecules, the gap in r²SCAN+rVV10 was typically 35 to 45% narrower than by G₀W₀ in our tests."], "caution": "The crystal's structure or ground state is in some doubt; see the notes after the results.", "structure": {"cell": {"a": 8.215, "b": 5.181, "c": 8.764, "beta": 101.58}, "sites": [["C", "2a", 0.0196, 0, 0.3117], ["C", "2a", 0.0293, 0.7758, 0.7272], ["C", "2a", 0.153, 0.2817, 0.0909], ["C", "2a", 0.2099, 0.824, 0.7281], ["C", "2a", 0.2577, 0.0922, 0.2032], ["C", "2a", 0.3812, 0.9436, 0.1332], ["H", "2a", 0.048, 0.3981, 0.3603], ["H", "2a", 0.2296, 0.8035, 0.6095], ["H", "2a", 0.2425, 1.0199, 0.7677], ["H", "2a", 0.2877, 0.6839, 0.8012], ["H", "2a", 0.3126, 0.8051, 0.0507], ["H", "2a", 0.4499, 0.0737, 0.0721], ["H", "2a", 0.4662, 0.8397, 0.2238], ["O", "2a", 0.007, 0.348, 0.1222], ["O", "2a", 0.0522, 0.3542, 0.6188], ["O", "2a", 0.1611, 0.9163, 0.2677], ["O", "2a", 0.1978, 0.3634, 0.9771], ["Br", "2a", 0.3841, 0.3224, 0.3736]], "relaxed_in": "r²SCAN+rVV10", "starting_structure": "a measured one from the Crystallography Open Database"}, "values": {"r²SCAN_gap_without_the_coupling_eV": 4.21, "r²SCAN_gap_with_the_coupling_eV": 4.19, "valence_top_at": "near k = (0.42, 0, −0.25)", "conduction_bottom_at": "near k = (0, 0.38, 0.5)", "valence_spin_splitting_meV": 20, "conduction_spin_splitting_meV": 1}, "ground_state": {"method": "r²SCAN+rVV10", "program": "dft", "energy_above_hull_meV_per_atom": 237, "magnetic_order": "none"}, "notes_on_the_results": {"notes": ["Without the coupling, neither edge is a threefold level that lies clear of the other bands, so no split-off energy is given.", "Spins at the valence edge: the band's two branches lie 20 meV apart. The edge lies 0.181 Å⁻¹ from the zone-boundary point k = (0.5, 0, −0.5), where time reversal makes them meet, and 22 meV higher than the band there. That is more than the splitting, so the edge has been moved by something else, and no linear coefficient describes it. Close to that point the band's branches part by 2αk, with α of 0.24 eV Å along [2 0 −1] and 0.08 across it, which doesn't count as the edge's.", "Spins at the conduction edge: the band's two branches lie within 1 meV of each other. The edge lies 0.152 Å⁻¹ from the zone-boundary point k = (0, 0.5, 0.5), where time reversal makes them meet, and 22 meV lower than the band there. That is more than the splitting, so the edge has been moved by something else, and no linear coefficient describes it.", "The remaining notes are on the crystal's structure and ground state.", "Its volume ends 6% smaller than in the measured structure from which it began. The calculation leaves out thermal and zero-point expansion.", "Another structure of this formula, a measured one (COD 7114917) in space group P-1, made of separate C₆H₇O₄Br molecules whose atoms are bonded differently, lies 7 meV per atom below the crystal."]}, "run_times": {"this_property": ["r²SCAN single point (36 atoms, 32 k-points): 29 s on 4 vCPUs (Intel Xeon).", "r²SCAN single point (36 atoms, 120 k-points): 17 s on 16 vCPUs (Intel Xeon).", "r²SCAN single point with band energies, 2 runs (36 atoms, 32 k-points): 16 s (bands at 69 k-points) and 18 s (bands at 46 k-points) on 16 vCPUs (Intel Xeon).", "r²SCAN+SOC single point with band energies (36 atoms, 32 k-points, with a search for the band edges over many further k-points): 62 s on 16 vCPUs (AMD EPYC).", "Together these used 32 vCPU-minutes."]}}